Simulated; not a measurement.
{"formula": "Ba3La2Cr2Ti3O15", "space_group": "Cmmm", "property": "lattice thermal conductivity", "of": {"temperature_K": 300}, "method": {"name": "harmonic phonons by finite displacements in r²SCAN+U", "program": "Our DFT code for the forces and phonopy 4.13 for the interpolation, with our own scripts for the force constants and sums", "known_error": "In our tests of r²SCAN, 11 of 136 crystals with a measured structure had an imaginary mode, and in 7 crystals whose lowest mode was at 20i to 73i cm⁻¹, VASP's lay within 9 cm⁻¹ of it."}, "notes": ["Wavevectors q are in the reciprocal axes of the conventional cell. After ≡ comes the shortest equivalent one.", "The remaining notes are on the crystal's structure and ground state.", "In our tests on oxides, the gap in r²SCAN with a U missed measured ones by 0.5 eV on average, and was about as often too wide as too narrow.", "r²SCAN+U can choose the wrong magnetic order, or give one to a crystal that really has none."], "values": {"conductivity_W_per_m_K": null}, "structure": {"cell": {"a": 5.611, "b": 27.81, "c": 3.951}, "sites": [["Ba", "2a", 0, 0, 0], ["Ba", "4i", 0, 0.3977, 0], ["La", "4i", 0, 0.2029, 0], ["Cr", "4j", 0, 0.2988, 0.5], ["Ti", "2c", 0.5, 0, 0.5], ["Ti", "4j", 0, 0.1025, 0.5], ["O", "2b", 0.5, 0, 0], ["O", "4f", 0.25, 0.25, 0.5], ["O", "4i", 0, 0.1042, 0], ["O", "4i", 0, 0.295, 0], ["O", "8q", 0.2366, 0.1533, 0.5], ["O", "8q", 0.2494, 0.4489, 0.5]], "relaxed_in": "r²SCAN+U (U = 1 eV on Cr and 1.4 eV on Ti)", "starting_structure": "a calculated one from the Materials Project"}, "ground_state": {"method": "r²SCAN+U", "program": "our DFT code", "energy_above_hull_meV_per_atom": 13, "magnetic_order": "antiferromagnetic"}, "notes_on_the_results": {"notes": ["No conductivity was calculated, since the Boltzmann equation needs every phonon to be real.", "There are imaginary modes at 6 of the 6 wavevectors that were calculated. The lowest calculated mode is 146i cm⁻¹ at q = (1, 0, 1/2) ≡ (0, 1, 1/2). It has 99% of its kinetic energy on O. O moves furthest. So the crystal would distort at 0 K, unless zero-point motion prevents it. Heat can make such a structure stable, which harmonic phonons can't show."]}, "run_times": {"this_property": ["Our DFT code, r²SCAN+U single point, 118 runs (spin-polarised): from 36 s (50 atoms, 48 k-points) to 5.4 min (100 atoms, 24 k-points) on 16 vCPUs, summing to 5.0 h.", "Our DFT code, PBEsol+U single point (50 atoms, 15 k-points, spin-polarised): 26 s on 4 vCPUs (AMD EPYC).", "Our DFT code, PBEsol+U single point (50 atoms, 60 k-points, spin-polarised): 25 s on 16 vCPUs (AMD EPYC).", "Our DFT code, PBEsol+U relaxation (50 atoms, 15 k-points, spin-polarised, 7 steps): 27 s on 16 vCPUs (AMD EPYC).", "Our DFT code, PBEsol+U single point with band energies, 2 runs (50 atoms, 60 k-points, spin-polarised): 45 s (bands at 38 k-points) and 52 s (bands at 24 k-points) on 16 vCPUs (AMD EPYC).", "Our DFT code, PBEsol+U DFPT permittivity and Born charges with their ground state (50 atoms, 25 k-points, further k-points of its own for the field's response, spin-polarised): 4.4 min on 16 vCPUs (AMD EPYC).", "phonopy, phonon spectrum and thermal properties from given force constants (25 atoms): 9 s on 4 vCPUs (AMD EPYC).", "phonopy, phonon density of states from given force constants (25 atoms): 4 s on 4 vCPUs (AMD EPYC).", "Together these used 83 vCPU-hours."]}}